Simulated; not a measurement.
{"material": "TaO2", "space_group": "P4_2/mnm (136)", "method": "Plane-wave PAW DFT in our DFT code, on a perfect, fully ordered crystal, which may really be disordered, or stable only at another pressure or temperature. The main method, r²SCAN, relaxed it at 0 K within its space group, and searched its primitive cell for a lower electronic or magnetic state. Its Fermi surface is in r²SCAN, PBEsol, LAK (the meta-GGA of Lebeda, Aschebrock and Kümmel), HSE06 and r²SCAN with spin–orbit coupling, all from that structure and any moments, with no further search. Spin–orbit coupling is left out unless it's named. The interpolated bands were cut into sheets at a row of energies, for a thermal mean at 295 K, and Chambers's formula was summed over the electrons' semiclassical orbits on them, without magnetic breakdown. Except in any section on phonons, the scattering isn't calculated. Every state is assumed to have either the same mean free path λ or the same relaxation time, whose size then cancels from the weak-field Hall coefficient.", "definitions": "The Hall tensor R is that of E = (R B) × J, and is negative for electrons. Its mean is a third of its trace. The Hall density is 1/|eR|, from that mean, and counts the carriers only for a single round pocket. ρλ is the resistivity times an equal path, and its mean is that of the mean conductivity. The Hall mobility is the size of the mean R over the mean resistivity, so in an anisotropic metal it mixes directions. It's left out where the anisotropy is extreme, or puts it above the mobility for every choice of axes. The ballistic conductance is per area of the named plane. x lies along a, y in the plane of a and b, and z at right angles to both.", "tests": "Our tests, as shares of a Hall tensor's largest component (or of 0.5e-10 m³/C, if that is more), for assumed scattering: in the main method, finer meshes and sheets moved about 4,000 metals' tensors at 0 K by a median 0.3%, about one in 100 by over 10%, and the worst by 56%. Our own sum over the triangles stands in for the orbits where the usual sheets failed, where ρλ differs over tenfold between directions, or where the tensors at 0 and 295 K lie very far apart. In PBEsol, VASP with BoltzTraP2 repeated 131 cells of up to 8 atoms within a median 2.5% for equal paths and 5% for equal times, though a tenth were over about 20% off, and the worst 73%. The finer settings moved the mean transverse magnetoresistance at 100 T nm by a median 0.3% of itself and up to 20%, where it's over 0.001%. HSE06's k-mesh is twice as coarse as the others', and neither it nor the phonons' meshes were tested.", "lab_check": "Our Hall coefficients missed their lab check, which was fixed beforehand for equal paths. In 15 nonmagnetic compounds at room temperature, two of them silicides and none an aluminide, the main method's differed from the measured ones by a median 59%, with one sign wrong, and 5 of 14 elements' signs were wrong too. For equal times the compounds' differed by 57%, with no sign wrong. With the phonons' own scattering they differed by 39%, with no sign wrong, in the 14 that gave a value. Most of the measurements are of films or were read off figures, and three doubtful ones were left out. Other studies of three of our worst misses, which we looked for only afterwards, differ from those used by up to tenfold and lie nearer to ours, so these figures may overstate our errors up to twofold.", "series": ["Crystals in P4_2/mnm with 4 O and 2 X in the primitive cell: Hall coefficients"], "doubts": ["Some of these results are doubtful; see the notes after them."], "with_the_phonons'_scattering": {"method": "The linearised Boltzmann equation was solved at 295 K, at each functional's own 0 K lattice and without spin–orbit coupling, with harmonic phonons and their couplings from density-functional perturbation theory. It leaves out thermal expansion, anharmonicity, defects and all other scattering. The mean free path is ρλ over the resistivity, averaged over three axes.", "no_result": {"r²SCAN": "Its harmonic phonons have imaginary modes, of up to 35i meV, beside which the scattering has no converged value."}}, "Hall_coefficient_at_295_K_for_assumed_scattering_1e-10_m3_C": {"r²SCAN": {"equal_mean_free_paths": {"field along a": -2.35, "field along c": -3.42, "mean": -2.7}, "equal_relaxation_times": {"field along a": -1.7, "field along c": -4.06, "mean": -2.48}}, "PBEsol": {"equal_mean_free_paths": {"field along a": -2.03, "field along c": -0.927, "mean": -1.66}, "equal_relaxation_times": {"field along a": -1.61, "field along c": -2.29, "mean": -1.84}}, "LAK": {"equal_mean_free_paths": {"field along a": -2.54, "field along c": -5.87, "mean": -3.65}, "equal_relaxation_times": {"field along a": -1.75, "field along c": -5.39, "mean": -2.96}}, "HSE06": {"equal_mean_free_paths": {"field along a": -2.9, "field along c": -14.0, "mean": -6.61}, "equal_relaxation_times": {"field along a": -1.75, "field along c": -9.89, "mean": -4.47}}, "r²SCAN with spin–orbit coupling": {"equal_mean_free_paths": {"field along a": -2.43, "field along c": -2.99, "mean": -2.62}, "equal_relaxation_times": {"field along a": -1.72, "field along c": -3.59, "mean": -2.34}}}, "its_mean_for_equal_paths": {"sign": "All 5 methods with a value have it negative, though they share that assumption.", "range_across_methods_1e-10_m3_C": 4.95, "as_percent_of_their_mean_size": 140.0}, "from_that_mean": {"r²SCAN": {"sign": "as of electrons", "Hall_density_1e22_per_cm3": 2.31, "Hall_density_per_atom": 0.271, "Hall_mobility_for_each_nm_of_path_cm2_V_s": 2.21}, "PBEsol": {"sign": "as of electrons", "Hall_density_1e22_per_cm3": 3.75, "Hall_density_per_atom": 0.44, "Hall_mobility_for_each_nm_of_path_cm2_V_s": 1.46}, "LAK": {"sign": "as of electrons", "Hall_density_1e22_per_cm3": 1.71, "Hall_density_per_atom": 0.2, "Hall_mobility_for_each_nm_of_path_cm2_V_s": 2.86}, "HSE06": {"sign": "as of electrons", "Hall_density_1e22_per_cm3": 0.945, "Hall_density_per_atom": 0.111, "Hall_mobility_for_each_nm_of_path_cm2_V_s": 4.71}, "r²SCAN with spin–orbit coupling": {"sign": "as of electrons", "Hall_density_1e22_per_cm3": 2.38, "Hall_density_per_atom": 0.279, "Hall_mobility_for_each_nm_of_path_cm2_V_s": 2.1}}, "by_band_in_r²SCAN_for_equal_paths": {"about": "The bands near the Fermi level, upwards in energy, but for those with next to no part. Two that a screw axis sticks together on a face of the zone count as one.", "bands": [{"percent_of_the_conductivity": 100.0, "part_of_the_mean_Hall_coefficient_1e-10_m3_C": -2.7}]}, "magnetoresistance": {"about": "The rise of the resistivity in a field, in % and to no finer than 0.001, for equal paths. It depends only on the field times the path. A mean is over fields and currents along x, y and z. These values have no lab check.", "transverse_mean": {"r²SCAN": {"100 T nm": 0.19, "1000 T nm": 12.0}, "PBEsol": {"100 T nm": 0.17, "1000 T nm": 11.0}, "LAK": {"100 T nm": 0.2, "1000 T nm": 13.0}, "HSE06": {"100 T nm": 0.2, "1000 T nm": 12.0}, "r²SCAN with spin–orbit coupling": {"100 T nm": 0.32, "1000 T nm": 17.0}}, "longitudinal_mean": {"r²SCAN": {"100 T nm": 0.15, "1000 T nm": 7.7}, "PBEsol": {"100 T nm": 0.13, "1000 T nm": 7.2}, "LAK": {"100 T nm": 0.15, "1000 T nm": 7.0}, "HSE06": {"100 T nm": 0.079, "1000 T nm": 3.4}, "r²SCAN with spin–orbit coupling": {"100 T nm": 0.16, "1000 T nm": 7.8}}, "in_r²SCAN_at_100_T_nm": {"field along x": {"current along x": 0.22, "current along y": 0.28, "current along z": 0.033}, "field along y": {"current along x": 0.28, "current along y": 0.22, "current along z": 0.033}, "field along z": {"current along x": 0.24, "current along y": 0.24, "current along z": 0.021}}}, "Fermi_surface": {"r²SCAN": {"rho_lambda_1e-16_ohm_m2": {"along a": 22.6, "along c": 6.36, "mean": 12.2}, "mean_speed_1e5_m_s": 6.13, "ballistic_conductance_1e15_S_m2": {"(001)": 0.894, "(100)": 0.385, "(110)": 0.381, "(101)": 0.824, "(111)": 0.775}}, "PBEsol": {"rho_lambda_1e-16_ohm_m2": {"along a": 20.0, "along c": 6.15, "mean": 11.4}, "mean_speed_1e5_m_s": 5.84, "ballistic_conductance_1e15_S_m2": {"(001)": 0.936, "(100)": 0.439, "(110)": 0.425, "(101)": 0.868, "(111)": 0.817}}, "LAK": {"rho_lambda_1e-16_ohm_m2": {"along a": 24.6, "along c": 6.49, "mean": 12.8}, "mean_speed_1e5_m_s": 6.31, "ballistic_conductance_1e15_S_m2": {"(001)": 0.869, "(100)": 0.353, "(110)": 0.353, "(101)": 0.798, "(111)": 0.749}}, "HSE06": {"rho_lambda_1e-16_ohm_m2": {"along a": 30.3, "along c": 6.75, "mean": 14.0}, "mean_speed_1e5_m_s": 7.77, "ballistic_conductance_1e15_S_m2": {"(001)": 0.819, "(100)": 0.287, "(110)": 0.289, "(101)": 0.746, "(111)": 0.698}}, "r²SCAN with spin–orbit coupling": {"rho_lambda_1e-16_ohm_m2": {"along a": 23.9, "along c": 6.35, "mean": 12.4}, "mean_speed_1e5_m_s": 5.87, "ballistic_conductance_1e15_S_m2": {"(001)": 0.886, "(100)": 0.36, "(110)": 0.369, "(101)": 0.816, "(111)": 0.768}}}, "at_0_K": {"Hall_coefficient_1e-10_m3_C": {"r²SCAN": {"equal_mean_free_paths": {"field along a": -2.35, "field along c": -2.79, "mean": -2.5}, "equal_relaxation_times": {"field along a": -1.7, "field along c": -4.03, "mean": -2.48}}}, "largest_change_of_a_component_with_finer_meshes_and_sheets_in_r²SCAN": {"equal_mean_free_paths": {"1e-10_m3_C": 0.012, "percent_of_the_largest_component": 0.4}, "equal_relaxation_times": {"1e-10_m3_C": 0.013, "percent_of_the_largest_component": 0.3}}}, "copper_calculated_likewise": {"Hall_coefficient_at_295_K_1e-10_m3_C": {"with_the_phonons'_scattering": {"r²SCAN": -0.399, "PBEsol": -0.389, "RPBE": -0.477}, "equal_mean_free_paths": {"r²SCAN": -0.357, "PBEsol": -0.358, "LAK": -0.35, "HSE06": -0.375}, "equal_relaxation_times": {"r²SCAN": -0.452, "PBEsol": -0.453, "LAK": -0.444, "HSE06": -0.472}}, "transverse_magnetoresistance_at_100_T_nm_percent": {"r²SCAN": 0.027, "PBEsol": 0.027, "LAK": 0.027, "HSE06": 0.028}}, "structure_in_r²SCAN": {"conventional_cell": {"lengths_A": [4.9623, 4.9623, 2.8546], "angles_deg": [90.0, 90.0, 90.0]}, "primitive_vectors_A": [[4.9623, 0.0, 0.0], [0.0, 4.9623, 0.0], [0.0, 0.0, 2.8546]], "fractional_sites": [["Ta", 0.0, 0.0, 0.0], ["Ta", 0.5, 0.5, 0.5], ["O", 0.2851, 0.2851, 0.0], ["O", 0.7149, 0.7149, 0.0], ["O", 0.2149, 0.7851, 0.5], ["O", 0.7851, 0.2149, 0.5]]}, "notes_on_the_results": {"doubts": ["In HSE06 the program warned of a possible lower state, with a gap or unpaired spins, though true metals can get that warning too. None was searched for.", "Its lattice has imaginary harmonic phonons at 295 K in r²SCAN, of up to 35i meV. Whether the real crystal keeps this structure wasn't calculated. In r²SCAN the program warned that its phonons hadn't converged with their meshes.", "In r²SCAN its ρλ differs 3.6-fold between directions, so a polycrystal's Hall coefficient can lie far from this mean."]}, "run_times": ["r²SCAN relaxation of the crystal, with a search for lower electronic states, in our DFT code (6 atoms): 861 s on 16 vCPUs (Intel Xeon).", "r²SCAN Fermi sheets at 295 K, with their orbits in a magnetic field, in our DFT code (6 atoms): 43 s on 16 vCPUs (Intel Xeon).", "r²SCAN Fermi sheets at 0 K, with their orbits in a magnetic field, in our DFT code, 2 runs (6 atoms): 16 to 53 s each on 16 vCPUs (AMD EPYC, Intel Xeon).", "PBEsol Fermi sheets at 295 K, with their orbits in a magnetic field, in our DFT code (6 atoms): 37 s on 16 vCPUs (Intel Xeon).", "LAK Fermi sheets at 295 K, with their orbits in a magnetic field, in our DFT code (6 atoms): 29 s on 16 vCPUs (AMD EPYC).", "HSE06 Fermi sheets at 295 K, with their orbits in a magnetic field, in our DFT code (6 atoms): 68 s on 16 vCPUs (AMD EPYC).", "r²SCAN with spin–orbit coupling Fermi sheets at 295 K, with their orbits in a magnetic field, in our DFT code (6 atoms): 109 s on 16 vCPUs (Intel Xeon).", "r²SCAN phonons and their Hall coefficient, in our DFT code (6 atoms): 2,511 s on 32 vCPUs (AMD EPYC)."]}